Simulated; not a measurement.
{"formula": "SrHI3O9", "space_group": "P2_1/c", "property": "relaxed structure and ground state", "method": {"name": "r²SCAN0", "program": "dft", "in_general": "The crystal is relaxed with density functional theory in a plane-wave PAW code, using r²SCAN0, a hybrid of r²SCAN with a quarter of exact exchange, with spin. DFT starts from a learned potential's guess (PET-MAD or PET-OMat) where that lies near the starting structure, and from the starting structure too where the guess goes far. A few collinear magnetic orders are tried wherever a moment survives, and the relaxation keeps the starting symmetry unless such an order lowers it. All this is at 0 K, for perfectly ordered crystals, without zero-point energy, spin–orbit coupling, a Hubbard U or long-range dispersion forces. Here r²SCAN relaxes each crystal first and searches its magnetic orders. r²SCAN0 then relaxes it again on a coarser k-mesh, and its energy is corrected to the usual mesh by the change that r²SCAN shows between the two. In HSE06, where we tested it, that leaves an error of about 2 meV per atom in an insulator, and up to 20 in a metal. Where both functionals give a crystal no moments and a gap of over 0.15 eV, and r²SCAN shows that the coarser mesh displaces its structure, that is corrected in the same way."}, "values": {"volume_Å3_per_atom": 14.8, "density_g_per_cm3": 4.92, "formation_energy_eV_per_atom": -0.829, "band_gap_eV": 5.78, "least_direct_gap_eV": 5.83, "magnetic_order": "none"}, "structure": {"cell": {"a": 7.032, "b": 16.032, "c": 7.361, "beta": 93.08}, "sites": [["Sr", "4e", 0.2396, 0.0441, 0.3757], ["H", "4e", 0.0553, 0.6298, 0.8157], ["I", "4e", 0.1534, 0.2304, 0.0327], ["I", "4e", 0.2665, 0.5256, 0.3772], ["I", "4e", 0.3806, 0.6857, 0.8644], ["O", "4e", 0.116, 0.514, 0.1752], ["O", "4e", 0.1436, 0.1854, 0.2567], ["O", "4e", 0.1521, 0.1637, 0.6126], ["O", "4e", 0.1767, 0.0542, 0.0178], ["O", "4e", 0.1798, 0.6119, 0.7722], ["O", "4e", 0.2189, 0.7465, 0.4683], ["O", "4e", 0.4098, 0.2228, 0.0133], ["O", "4e", 0.4461, 0.6157, 0.0442], ["O", "4e", 0.4777, 0.0238, 0.8033]], "relaxed_in": "r²SCAN0", "starting_structure": "a calculated one from the Open Quantum Materials Database", "before_relaxation": {"space_group": "P2_1/c", "cell": {"a": 6.987, "b": 15.782, "c": 7.273, "beta": 93.35}, "sites": [["Sr", "4e", 0.2431, 0.0421, 0.3818], ["H", "4e", 0.044, 0.6308, 0.8079], ["I", "4e", 0.1469, 0.2299, 0.0326], ["I", "4e", 0.2676, 0.5269, 0.3857], ["I", "4e", 0.3812, 0.6879, 0.8569], ["O", "4e", 0.1152, 0.5178, 0.1747], ["O", "4e", 0.1366, 0.1853, 0.27], ["O", "4e", 0.1562, 0.1611, 0.6247], ["O", "4e", 0.1704, 0.0576, 0.0233], ["O", "4e", 0.1725, 0.6124, 0.7589], ["O", "4e", 0.215, 0.7399, 0.4627], ["O", "4e", 0.4126, 0.218, 0.0163], ["O", "4e", 0.4408, 0.6156, 0.046], ["O", "4e", 0.4823, 0.0265, 0.8063]]}}, "notes_on_the_results": {"notes": ["Relaxed SrHI₃O₉: space group P2_1/c, 56 atoms in the primitive cell, 14.80 Å³ per atom, 4.92 g/cm³", "Neighbours: Sr has 9 O (8 at 2.51 to 2.69 and 1 at 3.16 Å) [1 more O at 3.50 Å]. H has 1 O at 0.99 Å, and faces 1 O at 1.67 Å (O–H···O 178°). I1 has 4 O (2 at 1.80, 1 at 1.82 and 1 at 2.44 Å) [IO₃ trigonal pyramid]. I2 has 3 O (1 at 1.78 and 2 at 1.79 Å) [IO₃ trigonal pyramid]. I3 has 4 O (2 at 1.78, 1 at 1.94 and 1 at 2.24 Å). O1 has 1 I at 1.79 Å and 2 Sr at 2.55 and 2.59 Å. O2 has 2 I at 1.80 and 2.44 Å and 1 Sr at 2.51 Å. O3 has 1 H at 1.67 Å on another atom, 1 I at 1.80 Å and 1 Sr at 2.69 Å. O4 and O9 have 1 I at 1.78 to 1.79 Å and 1 Sr at 2.65 to 2.67 Å. O5 has 1 H at 0.99 Å, 1 I at 1.94 Å and 1 Sr at 2.64 Å. O6 has 1 I at 1.78 Å. O7 has 2 I at 1.82 and 2.24 Å (124° apart). O8 has 1 I at 1.78 Å and 2 Sr at 2.53 and 3.16 Å.", "Formation energy: −0.829 eV per atom, from fcc Sr (space group Fm-3m, ferromagnetic in the lowest state that our search found in r²SCAN0, unlike the real metal), H₂ molecules, solid I₂ (space group Cmce) and O₂ molecules.", "Magnetism: no moments.", "r²SCAN had relaxed the crystal to 15.02 Å³ per atom.", "Band gap (r²SCAN0): 5.78 eV, indirect, from Γ to the zone-boundary point k = (0.5, 0, 0). The least direct gap is 5.83 eV, at the zone-boundary point k = (0.5, 0, 0). On this structure r²SCAN's gap is 3.90 eV, from a point near k = (0.2, 0, 0.12) to the zone-boundary point k = (0.5, 0, 0), and its least direct gap is 3.92 eV. Here k is in the reciprocal axes of the conventional cell."]}, "run_times": {"this_calculation": ["The learned potential PET-MAD, first guess at the structure, which DFT may not use (56 atoms): 27 s on 4 vCPUs (AMD EPYC).", "r²SCAN single point, 3 runs (56 atoms): from 14 s (12 k-points, spin-polarised) to 59 s (48 k-points) on 16 vCPUs, summing to 92 s.", "r²SCAN single point (56 atoms, 6 k-points): 15 s on 4 vCPUs (AMD EPYC).", "r²SCAN relaxation (56 atoms, 12 k-points, 10 steps): 1.9 min on 16 vCPUs (Intel Xeon).", "r²SCAN0 relaxation (56 atoms, 6 k-points, 10 steps): 2.9 min on 32 vCPUs (AMD EPYC).", "r²SCAN single point with band energies, 2 runs (56 atoms, 12 k-points): 18 s (bands at 20 k-points) and 51 s (bands at 47 k-points) on 16 vCPUs.", "r²SCAN0 single point with band energies (56 atoms, 8 k-points, bands at 2 k-points): 1.8 min on 32 vCPUs (Intel Xeon).", "Together these used 3.7 vCPU-hours."]}}